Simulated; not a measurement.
{"subject": "Diffusion of H along the Σ11 (332)[1-10] symmetric tilt boundary of W (bcc)", "series": ["Solutes and the host's own atoms diffusing along the Σ11 (332)[1-10] symmetric tilt boundary of W (bcc), in which the moving element changes", "Diffusion of H along grain boundaries of W (bcc), in which the boundary changes", "Diffusion of H along the Σ11 (332)[1-10] symmetric tilt boundary of metals, in which the host changes"], "method": "Plane-wave PAW r²SCAN in our DFT code, at a cutoff of 510 eV, with no spin–orbit coupling, zero-point energy, tunnelling or entropy. The periodic cell has 152 sites and one defect, 10.4 Å from its images. Its size is fixed, as are the atoms at its second boundary, 13.1 Å away. The perfect crystal's cell has 128 sites, and meshes that are about as dense. A learned potential proposed the defect's forms and the hops between them, some of several atoms at once, within about 4.5 Å of the boundary. An optimiser of ours then relaxed on r²SCAN's forces the forms that might be lowest, and the forms and saddles of the lowest routes, aiming at 0.03 eV/Å, on 4 k-points and with a Gaussian smearing of 0.25 eV. Those runs had no spin. Hops in which atoms pass from site to site in a ring round the cell were left out. Each relaxed hop was traced from end to end, in steps that move no atom by more than about 0.7 Å, so a short one may have no points but its ends and its top. No frequencies were calculated. Each energy is a single point on 21 k-points, with a search for lower electronic states, extrapolated from a smearing of 0.15 eV. There the program solves a few k-points and interpolates to the rest, and the search's trials take a coarser mesh. The other methods are such single points on r²SCAN's deciding structures, on 21 k-points, scaled to their own volume of W: PBEsol (480 eV, lengths × 0.9952) and RPBE (480 eV, lengths × 1.0091). Lengths, charges and moments are r²SCAN's. A route is a chain of hops that carries H on without end, at least partly along the named direction, and its migration barrier is its highest point over that defect's lowest form. Each activation energy counts from the lowest state in its own cell, so where the boundary binds the mover it can have a higher one than the crystal and still carry more. An activation energy adds the cost of forming that defect from the lowest state of H in the same cell, with the host's atoms taken from or given to the perfect crystal. H was made to travel only as an interstitial.", "known_errors": "In random cases without a gap, a second search, twice as hard and on another potential, changed the easiest direction's value by 0.03 eV on average (2% of the mean value), and by over 0.1 eV in 4 of 32, and the other direction's by 0.02 eV on average (1% of the mean value), and by over 0.1 eV in 3 of 32. In tests, mostly of metals' grain boundaries, a new search in a cell of about twice the area changed the easiest direction's value by 0.15 eV on average (8% of the mean value), and by over 0.1 eV in 7 of 12, and the other direction's by 0.13 eV on average (6% of the mean value), and by over 0.1 eV in 3 of 11. One ordered boundary or interface at 0 K isn't a real one, which is more disordered and has many routes.", "lab_check": "This sort missed its lab check, of activation energies in metals. Differences between guests in one metal were off by 0.41 eV, or 148% of their measured size. Differences between metals' self-diffusion were off by 0.50 eV, or 54% of their measured size. Most guests' measurements are of the triple product, which includes segregation, and were compared with the route's top over the guest in the perfect crystal. The median of three of our higher-energy boundaries stood for a polycrystal. Each was taken in its easiest direction, though a real polycrystal needs the harder ones too.", "clean_boundary": {"method": "r²SCAN", "crystal": "bcc", "sigma": 11, "disorientation_deg": 50.48, "energy_J_m2": 2.578, "excess_volume_A": 0.26, "work_of_separation_J_m2": 5.22, "roomiest_hole_radius_A": 2.06, "roomiest_hole_radius_in_the_bulk_A": 1.77, "repeat_in_coincidence_cells": 1, "found_by": "A search of 6,143 trials on interatomic potentials, ranked by the learned PET-MAD, varied the grains' slide, the boundary's number of atoms and its repeat, at the crystal's composition. r²SCAN relaxed the lowest candidates, and this is the lowest of those that ended soundly, or the simplest that ties with it. Another form lies within 3% of its energy."}, "in_the_perfect_crystal": [{"defect": "H on a site", "searched": {"PET-MAD": {"starts": 7, "forms": 2}, "r²SCAN": {"forms": 2}}, "forms": [{"form": "A", "H": {"neighbours_A": {"W": [1.87, 2.23, 2.26, 2.26, 2.28]}, "next_atom_beyond_those_A": 3.38, "Voronoi_volume_A3": 13.8, "from_the_nearest_W_site_A": 1.29, "Bader_charge_e": -0.4}, "over_the_lowest_form_eV": {"r²SCAN": 0.0}}], "lowest_form_over_the_lowest_state_of_H_here_eV": {"r²SCAN": 2.3, "PBEsol": 2.12, "RPBE": 2.0}}, {"defect": "H as an interstitial", "searched": {"PET-MAD": {"starts": 18, "forms": 1, "paths": 11}, "r²SCAN": {"forms": 1, "paths": 1}}, "forms": [{"form": "A", "H": {"neighbours_A": {"W": [1.83, 1.83, 1.84, 1.84]}, "next_atom_beyond_those_A": 2.86, "Voronoi_volume_A3": 8.8, "Bader_charge_e": -0.59}, "over_the_lowest_form_eV": {"r²SCAN": 0.0}}], "lowest_form_over_the_lowest_state_of_H_here_eV": {"r²SCAN": 0.0, "PBEsol": 0.0, "RPBE": 0.0}, "main_hops": [{"hop": 1, "between_forms": ["A", "A"], "atoms_that_move_A": [["H", 1.11]], "H_at_the_top": {"neighbours_A": {"W": [1.77, 1.77, 1.79]}, "next_atom_beyond_those_A": 2.31, "Voronoi_volume_A3": 8.9, "Bader_charge_e": -0.57}, "top_over_its_two_ends_eV": {"r²SCAN": [0.22, 0.22]}, "top_over_the_lowest_form_eV": {"r²SCAN": 0.22}}], "lowest_route_in_any_direction": {"hops_in_a_repeat": 4, "repeat_A": 3.17, "highest_hop": 1, "migration_barrier_eV": {"r²SCAN": 0.22, "PBEsol": 0.21, "RPBE": 0.2}}}], "at_the_boundary": [{"defect": "H on a site", "searched": {"PET-MAD": {"starts": 22, "forms": 8}, "r²SCAN": {"forms": 2}}, "forms": [{"form": "A", "H": {"height_A": 0.78, "neighbours_A": {"W": [1.92, 1.99, 2.03]}, "next_atom_beyond_those_A": 2.57, "Voronoi_volume_A3": 13.4, "from_the_nearest_W_site_A": 1.34, "Bader_charge_e": -0.46}, "over_the_lowest_form_eV": {"r²SCAN": 0.0}}, {"form": "B", "H": {"height_A": 1.28, "neighbours_A": {"W": [1.89, 2.01, 2.13]}, "next_atom_beyond_those_A": 2.4, "Voronoi_volume_A3": 13.3, "from_the_nearest_W_site_A": 1.16, "Bader_charge_e": -0.45}, "over_the_lowest_form_eV": {"r²SCAN": 0.06}}], "lowest_form_over_the_lowest_state_of_H_here_eV": {"r²SCAN": 1.69, "PBEsol": 1.77, "RPBE": 1.62}}, {"defect": "H as an interstitial", "searched": {"PET-MAD": {"starts": 98, "forms": 43, "paths": 579}, "r²SCAN": {"forms": 5, "paths": 6, "further_tops_looked_at": 13}}, "forms": [{"form": "A", "H": {"height_A": 0.65, "neighbours_A": {"W": [1.96, 2.02, 2.09, 2.13, 2.25, 2.44]}, "next_atom_beyond_those_A": 3.28, "Voronoi_volume_A3": 10.3, "Bader_charge_e": -0.47}, "over_the_lowest_form_eV": {"r²SCAN": 0.0}}, {"form": "B", "H": {"height_A": 0.62, "neighbours_A": {"W": [1.89, 1.94, 1.96, 2.05]}, "next_atom_beyond_those_A": 2.6, "Voronoi_volume_A3": 11.1, "Bader_charge_e": -0.53}, "over_the_lowest_form_eV": {"r²SCAN": 0.03}}, {"form": "C", "H": {"height_A": 0.49, "neighbours_A": {"W": [1.94, 1.99, 2.02, 2.02, 2.53, 2.54]}, "next_atom_beyond_those_A": 3.22, "Voronoi_volume_A3": 10.5, "Bader_charge_e": -0.49}, "over_the_lowest_form_eV": {"r²SCAN": 0.06}}, {"form": "D", "H": {"height_A": 0.63, "neighbours_A": {"W": [1.89, 1.99, 1.99, 2.02]}, "next_atom_beyond_those_A": 2.54, "Voronoi_volume_A3": 11.0, "Bader_charge_e": -0.53}, "over_the_lowest_form_eV": {"r²SCAN": 0.07}}, {"form": "E", "H": {"height_A": 0.7, "neighbours_A": {"W": [1.79, 1.82, 1.82, 1.89]}, "next_atom_beyond_those_A": 2.84, "Voronoi_volume_A3": 9.4, "Bader_charge_e": -0.59}, "over_the_lowest_form_eV": {"r²SCAN": 0.59}}], "lowest_form_over_the_lowest_state_of_H_here_eV": {"r²SCAN": 0.0, "PBEsol": 0.0, "RPBE": 0.0}, "main_hops": [{"hop": 1, "between_forms": ["D", "B"], "atoms_that_move_A": [["H", 0.62]], "H_at_the_top": {"height_A": 0.63, "neighbours_A": {"W": [1.89, 1.99, 1.99, 2.02]}, "next_atom_beyond_those_A": 2.54, "Voronoi_volume_A3": 11.0, "Bader_charge_e": -0.53}, "top": "Its higher end, as no barrier was found between the two.", "top_over_its_two_ends_eV": {"r²SCAN": [0.0, 0.03]}, "top_over_the_lowest_form_eV": {"r²SCAN": 0.07}}, {"hop": 2, "between_forms": ["D", "C"], "atoms_that_move_A": [["H", 1.43]], "H_at_the_top": {"height_A": 0.08, "neighbours_A": {"W": [1.85, 1.87, 1.87]}, "next_atom_beyond_those_A": 2.55, "Voronoi_volume_A3": 11.2, "Bader_charge_e": -0.5}, "top_over_its_two_ends_eV": {"r²SCAN": [0.14, 0.15]}, "top_over_the_lowest_form_eV": {"r²SCAN": 0.21}}, {"hop": 3, "between_forms": ["B", "C"], "atoms_that_move_A": [["H", 1.94]], "H_at_the_top": {"height_A": 0.77, "neighbours_A": {"W": [1.85, 1.91, 1.94]}, "next_atom_beyond_those_A": 2.41, "Voronoi_volume_A3": 10.8, "Bader_charge_e": -0.49}, "top_over_its_two_ends_eV": {"r²SCAN": [0.29, 0.26]}, "top_over_the_lowest_form_eV": {"r²SCAN": 0.32}}, {"hop": 4, "between_forms": ["A", "C"], "atoms_that_move_A": [["H", 1.73]], "H_at_the_top": {"height_A": 0.82, "neighbours_A": {"W": [1.9, 1.97, 2.03]}, "next_atom_beyond_those_A": 2.46, "Voronoi_volume_A3": 11.0, "Bader_charge_e": -0.46}, "top_over_its_two_ends_eV": {"r²SCAN": [0.36, 0.3]}, "top_over_the_lowest_form_eV": {"r²SCAN": 0.36}}, {"hop": 5, "between_forms": ["E", "C"], "atoms_that_move_A": [["H", 1.87]], "H_at_the_top": {"height_A": 0.3, "neighbours_A": {"W": [1.75, 1.77, 1.77]}, "next_atom_beyond_those_A": 2.3, "Voronoi_volume_A3": 9.9, "Bader_charge_e": -0.57}, "top_over_its_two_ends_eV": {"r²SCAN": [0.12, 0.65]}, "top_over_the_lowest_form_eV": {"r²SCAN": 0.71}}, {"hop": 6, "between_forms": ["E", "A"], "atoms_that_move_A": [["H", 2.51]], "H_at_the_top": {"height_A": 0.72, "neighbours_A": {"W": [1.77, 1.79, 1.8]}, "next_atom_beyond_those_A": 2.23, "Voronoi_volume_A3": 9.0, "Bader_charge_e": -0.58}, "top_over_its_two_ends_eV": {"r²SCAN": [0.26, 0.84]}, "top_over_the_lowest_form_eV": {"r²SCAN": 0.84}}], "lowest_route_along_[1-10]": {"hops_in_a_repeat": 3, "repeat_A": {"[1-10]": 4.48, "[11-3]": 0.0}, "highest_hop": 6, "migration_barrier_eV": {"r²SCAN": 0.84, "PBEsol": 0.87, "RPBE": 0.78}}, "lowest_route_along_[11-3]": {"hops_in_a_repeat": 6, "repeat_A": {"[1-10]": 0.0, "[11-3]": 5.25}, "highest_hop": 3, "migration_barrier_eV": {"r²SCAN": 0.32, "PBEsol": 0.3, "RPBE": 0.29}}}], "result": {"in the perfect crystal": {"carried_in_r²SCAN_by": "H as an interstitial", "activation_energy_eV": {"r²SCAN": 0.22, "PBEsol": 0.21, "RPBE": 0.2}}, "along [1-10]": {"carried_in_r²SCAN_by": "H as an interstitial", "activation_energy_eV": {"r²SCAN": 0.84, "PBEsol": 0.87, "RPBE": 0.78}}, "along [11-3]": {"carried_in_r²SCAN_by": "H as an interstitial", "activation_energy_eV": {"r²SCAN": 0.32, "PBEsol": 0.3, "RPBE": 0.29}}, "segregation_energy_eV_negative_if_bound": {"r²SCAN": -0.99, "PBEsol": -1.02, "RPBE": -0.94}, "easiest_top_over_the_lowest_state_in_the_perfect_crystal_eV": {"r²SCAN": -0.67, "PBEsol": -0.72, "RPBE": -0.66}, "easiest_direction_less_the_perfect_crystal_eV": {"r²SCAN": 0.11, "PBEsol": 0.09, "RPBE": 0.09}, "agreement": "The methods agree on the sign. In r²SCAN, PBEsol and RPBE the activation energy is higher along the boundary. They span 0.02 eV, or 18% of the largest.", "with_the_segregation_energy_counted": {"about": "That difference plus the segregation energy is the change in the activation energy of the flux of H, while it's dilute and in equilibrium with the perfect crystal. A strongly bound one soon fills its sites, and then gains less.", "easiest_direction_less_the_perfect_crystal_eV": {"r²SCAN": -0.89, "PBEsol": -0.93, "RPBE": -0.86}, "agreement": "The methods agree on the sign. In r²SCAN, PBEsol and RPBE that flux has a lower activation energy along the boundary. They span 0.07 eV, or 8% of the largest."}, "second_code": "On the same structures and the relaxations' k-points, r²SCAN gives the easiest route a migration barrier of 0.32 eV in our DFT code and 0.32 eV in VASP, 0% apart.", "log10_rates": {"about": "The common logarithm of (kT/h) exp(−E/kT), per second, with that activation energy as E. The prefactor is assumed, and entropies and correlation are left out, so it may be off by a few powers of ten.", "at_100_C": {"easiest direction": {"r²SCAN": 8.6, "PBEsol": 8.8, "RPBE": 9.0, "spread": 0.4}, "perfect crystal": {"r²SCAN": 9.9, "PBEsol": 10.1, "RPBE": 10.2, "spread": 0.3}}, "at_400_C": {"easiest direction": {"r²SCAN": 10.8, "PBEsol": 10.9, "RPBE": 11.0, "spread": 0.2}, "perfect crystal": {"r²SCAN": 11.5, "PBEsol": 11.6, "RPBE": 11.6, "spread": 0.1}}}}, "structures": {"of": "H as an interstitial, at the boundary, relaxed in r²SCAN", "cell_A": [[8.9633, 5.2552, 0.0], [-8.9633, 5.2552, 0.0], [0.0, 0.0, 26.1958]], "boundary_at_z_A": 13.1, "symbols": "W W W W W W W W W W W W W W W W W W W W W W W W W W W W W W W W W W W W W W W W W W W W W W W W W W W W W W W W W W W W W W W W W W W W W W W W W W W W W W W W W W W W W W W W W W W W W W W W W W W W W W W W W W W W W W W W W W W W W W W W W W W W W W W W W W W W W W W W W W W W W W W W W W W W W W W W H", "lowest_form_A": [[-4.38, 6.34, 0.64], [-2.14, 10.18, 1.0], [-4.33, 8.73, 1.9], [-0.15, 6.1, 24.29], [-2.34, 7.55, 25.2], [-0.1, 8.97, 25.56], [0.1, 1.09, 0.64], [2.34, 4.92, 1.0], [0.15, 3.47, 1.9], [4.33, 0.84, 24.29], [2.14, 2.29, 25.2], [4.38, 3.71, 25.56], [0.1, 6.34, 0.64], [2.34, 10.18, 1.0], [0.15, 8.73, 1.9], [4.33, 6.1, 24.29], [2.14, 7.55, 25.2], [4.38, 8.97, 25.56], [4.59, 6.34, 0.64], [6.82, 10.18, 1.0], [4.64, 8.73, 1.9], [8.81, 6.1, 24.29], [6.62, 7.55, 25.2], [8.86, 8.97, 25.56], [-2.1, 7.29, 2.47], [-4.35, 5.85, 3.19], [-2.1, 9.67, 3.82], [-4.34, 8.24, 4.54], [-2.1, 6.81, 5.19], [-4.34, 5.37, 5.87], [-2.1, 9.2, 6.54], [-4.34, 7.76, 7.22], [-2.11, 6.33, 7.9], [-4.35, 10.15, 8.55], [-2.11, 8.72, 9.27], [-4.36, 7.29, 9.9], [-2.12, 5.85, 10.62], [-4.34, 9.67, 11.19], [-2.16, 8.21, 12.09], [-4.4, 6.8, 12.46], [-0.11, 9.42, 13.74], [-2.34, 5.58, 14.09], [-0.15, 7.04, 15.0], [-2.38, 8.47, 15.57], [-0.14, 9.91, 16.3], [-2.38, 6.09, 16.93], [-0.14, 7.52, 17.64], [-2.38, 8.95, 18.29], [-0.15, 10.39, 18.97], [-2.39, 6.57, 19.65], [-0.15, 8.0, 20.33], [-2.38, 9.43, 21.01], [-0.15, 5.62, 21.66], [-2.39, 7.04, 22.38], [-0.14, 8.48, 23.0], [-2.39, 9.91, 23.73], [2.38, 2.03, 2.47], [0.13, 0.6, 3.19], [2.38, 4.42, 3.82], [0.14, 2.99, 4.54], [2.38, 1.55, 5.19], [0.14, 0.12, 5.87], [2.38, 3.94, 6.54], [0.14, 2.51, 7.22], [2.37, 1.07, 7.9], [0.13, 4.89, 8.55], [2.37, 3.47, 9.27], [0.12, 2.03, 9.89], [2.36, 0.59, 10.61], [0.13, 4.41, 11.19], [2.34, 2.98, 12.03], [0.06, 1.52, 12.43], [4.37, 4.16, 13.74], [2.15, 0.32, 14.13], [4.34, 1.78, 15.02], [2.1, 3.22, 15.61], [4.35, 4.66, 16.3], [2.09, 0.83, 16.93], [4.34, 2.26, 17.65], [2.1, 3.7, 18.3], [4.34, 5.13, 18.97], [2.1, 1.31, 19.65], [4.33, 2.74, 20.33], [2.1, 4.18, 21.01], [4.34, 0.36, 21.66], [2.09, 1.79, 22.38], [4.34, 3.22, 23.0], [2.1, 4.66, 23.73], [2.38, 7.29, 2.47], [0.13, 5.85, 3.19], [2.38, 9.67, 3.82], [0.14, 8.24, 4.54], [2.38, 6.81, 5.19], [0.14, 5.38, 5.87], [2.38, 9.2, 6.54], [0.14, 7.76, 7.22], [2.37, 6.33, 7.9], [0.13, 10.14, 8.55], [2.37, 8.72, 9.27], [0.12, 7.28, 9.9], [2.37, 5.85, 10.62], [0.13, 9.66, 11.19], [2.32, 8.21, 12.09], [0.09, 6.79, 12.46], [4.38, 9.42, 13.74], [2.14, 5.59, 14.11], [4.33, 7.03, 15.01], [2.1, 8.48, 15.57], [4.35, 9.91, 16.3], [2.1, 6.09, 16.93], [4.34, 7.52, 17.64], [2.1, 8.95, 18.3], [4.34, 10.39, 18.97], [2.1, 6.57, 19.65], [4.33, 8.0, 20.33], [2.1, 9.43, 21.01], [4.34, 5.62, 21.66], [2.09, 7.04, 22.38], [4.34, 8.48, 23.0], [2.1, 9.91, 23.73], [6.87, 7.29, 2.47], [4.62, 5.85, 3.19], [6.87, 9.67, 3.82], [4.62, 8.24, 4.54], [6.86, 6.81, 5.19], [4.62, 5.37, 5.87], [6.86, 9.2, 6.54], [4.62, 7.76, 7.22], [6.85, 6.33, 7.9], [4.61, 10.15, 8.55], [6.85, 8.72, 9.27], [4.61, 7.29, 9.9], [6.85, 5.85, 10.62], [4.61, 9.67, 11.19], [6.8, 8.22, 12.09], [4.57, 6.8, 12.46], [8.86, 9.43, 13.74], [6.61, 5.58, 14.1], [8.8, 7.03, 15.02], [6.58, 8.48, 15.57], [8.82, 9.91, 16.3], [6.58, 6.09, 16.93], [8.82, 7.52, 17.65], [6.58, 8.95, 18.3], [8.82, 10.39, 18.97], [6.58, 6.57, 19.65], [8.82, 8.0, 20.33], [6.58, 9.43, 21.01], [8.82, 5.62, 21.66], [6.58, 7.04, 22.37], [8.82, 8.48, 23.0], [6.58, 9.91, 23.73], [1.34, 2.21, 13.75]], "top_of_the_easiest_route_A": [[-4.38, 6.34, 0.64], [-2.14, 10.18, 1.0], [-4.33, 8.73, 1.9], [-0.15, 6.1, 24.29], [-2.34, 7.55, 25.2], [-0.1, 8.97, 25.56], [0.1, 1.09, 0.64], [2.34, 4.92, 1.0], [0.15, 3.47, 1.9], [4.33, 0.84, 24.29], [2.14, 2.29, 25.2], [4.38, 3.71, 25.56], [0.1, 6.34, 0.64], [2.34, 10.18, 1.0], [0.15, 8.73, 1.9], [4.33, 6.1, 24.29], [2.14, 7.55, 25.2], [4.38, 8.97, 25.56], [4.59, 6.34, 0.64], [6.82, 10.18, 1.0], [4.64, 8.73, 1.9], [8.81, 6.1, 24.29], [6.62, 7.55, 25.2], [8.86, 8.97, 25.56], [-2.1, 7.29, 2.47], [-4.35, 5.85, 3.19], [-2.1, 9.68, 3.82], [-4.34, 8.25, 4.54], [-2.1, 6.81, 5.19], [-4.34, 5.38, 5.87], [-2.1, 9.2, 6.55], [-4.34, 7.77, 7.22], [-2.11, 6.34, 7.9], [-4.35, 10.16, 8.56], [-2.11, 8.73, 9.27], [-4.36, 7.3, 9.9], [-2.12, 5.86, 10.62], [-4.35, 9.68, 11.2], [-2.16, 8.22, 12.08], [-4.4, 6.81, 12.46], [-0.11, 9.39, 13.75], [-2.34, 5.57, 14.09], [-0.15, 7.02, 15.01], [-2.38, 8.47, 15.57], [-0.14, 9.9, 16.31], [-2.38, 6.08, 16.93], [-0.14, 7.51, 17.65], [-2.38, 8.95, 18.3], [-0.14, 10.38, 18.98], [-2.39, 6.56, 19.65], [-0.15, 7.99, 20.33], [-2.38, 9.43, 21.01], [-0.14, 5.61, 21.66], [-2.39, 7.04, 22.38], [-0.14, 8.48, 23.0], [-2.39, 9.91, 23.73], [2.38, 2.03, 2.47], [0.13, 0.6, 3.19], [2.38, 4.42, 3.82], [0.14, 2.99, 4.54], [2.38, 1.56, 5.18], [0.14, 0.12, 5.87], [2.38, 3.95, 6.54], [0.14, 2.52, 7.22], [2.37, 1.08, 7.89], [0.13, 4.9, 8.55], [2.37, 3.48, 9.26], [0.12, 2.04, 9.89], [2.38, 0.61, 10.56], [0.13, 4.42, 11.2], [2.34, 3.01, 12.05], [0.07, 1.56, 12.46], [4.38, 4.15, 13.74], [2.14, 0.31, 14.19], [4.34, 1.77, 15.02], [2.1, 3.21, 15.58], [4.35, 4.65, 16.3], [2.1, 0.82, 16.94], [4.34, 2.25, 17.65], [2.1, 3.69, 18.3], [4.34, 5.13, 18.97], [2.1, 1.3, 19.66], [4.33, 2.74, 20.33], [2.1, 4.17, 21.01], [4.34, 0.36, 21.66], [2.09, 1.78, 22.38], [4.34, 3.22, 23.0], [2.1, 4.66, 23.73], [2.38, 7.29, 2.47], [0.13, 5.85, 3.19], [2.38, 9.68, 3.82], [0.14, 8.25, 4.54], [2.38, 6.81, 5.19], [0.14, 5.38, 5.87], [2.38, 9.2, 6.54], [0.14, 7.77, 7.22], [2.37, 6.34, 7.9], [0.13, 10.15, 8.55], [2.37, 8.72, 9.27], [0.12, 7.29, 9.9], [2.37, 5.86, 10.62], [0.12, 9.66, 11.19], [2.33, 8.21, 12.08], [0.08, 6.8, 12.46], [4.37, 9.41, 13.74], [2.14, 5.57, 14.1], [4.33, 7.02, 15.01], [2.1, 8.46, 15.59], [4.35, 9.9, 16.31], [2.1, 6.08, 16.93], [4.34, 7.51, 17.65], [2.1, 8.94, 18.3], [4.34, 10.38, 18.98], [2.1, 6.56, 19.65], [4.34, 7.99, 20.33], [2.1, 9.43, 21.01], [4.34, 5.61, 21.66], [2.09, 7.04, 22.38], [4.34, 8.48, 23.0], [2.1, 9.91, 23.73], [6.87, 7.29, 2.47], [4.62, 5.85, 3.19], [6.87, 9.68, 3.82], [4.62, 8.25, 4.54], [6.86, 6.81, 5.19], [4.62, 5.38, 5.87], [6.86, 9.2, 6.54], [4.62, 7.77, 7.22], [6.85, 6.34, 7.9], [4.62, 10.15, 8.55], [6.85, 8.73, 9.27], [4.61, 7.3, 9.9], [6.85, 5.87, 10.62], [4.61, 9.68, 11.2], [6.79, 8.24, 12.08], [4.57, 6.8, 12.46], [8.86, 9.4, 13.74], [6.62, 5.58, 14.09], [8.82, 7.02, 15.02], [6.58, 8.46, 15.57], [8.83, 9.9, 16.3], [6.58, 6.08, 16.93], [8.82, 7.51, 17.65], [6.58, 8.94, 18.3], [8.82, 10.38, 18.97], [6.58, 6.56, 19.65], [8.82, 7.99, 20.33], [6.58, 9.43, 21.01], [8.82, 5.61, 21.66], [6.58, 7.04, 22.38], [8.82, 8.48, 23.0], [6.58, 9.91, 23.73], [1.66, 0.61, 12.33]]}, "run_times": ["search for forms and paths on the learned potential PET-MAD, 11 runs (128 to 153 atoms): 1 to 263 s each on 8 vCPUs (AMD EPYC, AMD EPYC 9755, Intel Xeon).", "search for forms and paths on the learned potential PET-MAD (153 atoms): 4,239 s on 16 vCPUs (Intel Xeon 6975P-C).", "force constants on the learned potential PET-MAD, from which DFT's optimiser starts, 6 runs (152 to 153 atoms): 76 to 143 s each on 8 vCPUs (AMD EPYC 9755).", "r²SCAN relaxations of forms, paths and saddles in our DFT code, 9 runs (152 to 153 atoms): 26 to 98 s each on one H100.", "r²SCAN single point, with a search for lower electronic states, in our DFT code, 16 runs (128 to 153 atoms): 36 to 55 s each on one H100.", "PBEsol stresses of the perfect crystal, for its lattice, in our DFT code (1 atoms): 4 s on 16 vCPUs (AMD EPYC).", "PBEsol single point, with a search for lower electronic states, in our DFT code, 7 runs (152 to 153 atoms): 27 s each on one H100.", "RPBE stresses of the perfect crystal, for its lattice, in our DFT code (1 atoms): 5 s on 16 vCPUs (AMD EPYC).", "RPBE single point, with a search for lower electronic states, in our DFT code, 7 runs (152 to 153 atoms): 26 to 31 s each on one H100.", "r²SCAN relaxations of forms, paths and saddles in our DFT code, 3 runs (128 to 129 atoms): 517 to 1,057 s each on 8 vCPUs (AMD EPYC 9755).", "PBEsol single point, with a search for lower electronic states, in our DFT code, 4 runs (128 to 129 atoms): 151 to 413 s each on 16 vCPUs (Intel Xeon).", "RPBE single point, with a search for lower electronic states, in our DFT code, 4 runs (128 to 129 atoms): 161 to 369 s each on 16 vCPUs (AMD EPYC, Intel Xeon).", "r²SCAN single point, with a search for lower electronic states, in our DFT code (128 atoms): 710 s on 16 vCPUs (Intel Xeon)."]}